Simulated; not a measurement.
{"material": "amorphous SiO₂/largely crystalline HfO₂ with an oxide layer of 75% Ti and 25% In", "family": "dipole layers between amorphous silica and largely crystalline hafnia", "design": {"dopant": "In", "codopant": "Ti", "share": 75}, "added_cations_1e14_per_cm2": {"In": 1.81, "Ti": 5.44}, "method": "Learned potentials made this structure. NEP89 quenched the two films, and PET-MAD relaxed them, and then, with every mass set to 25 u, melted the middle of the stack at 5000 K, held it at 3200 K for 4.5 ps, cooled it to 1400 K in 9 ps and then to 100 K, and relaxed it. r²SCAN at 500 eV (PAW, Γ point, dipole correction) then relaxed it for up to 12 steps, towards 0.12 eV/Å. Atoms tagged 0 stayed where the potentials put them, and those tagged 2 moved as one body. The undoped stacks' and crystalline oxides' values were calculated beforehand in the DFT code, with the same PAW files. A threshold shift is the vacuum step of a blank, which is the same stack with a layer of HfO₂, less this stack's.", "check_against_measurements": "This method missed its check: for six elements, differences between mean shifts were 0.32 V off, where 0.25 was allowed and predicting no change gives 0.44. That supports a large change's direction, and not its size. The other quantities are unchecked. No measured shift was compared for In. Measured with Ti alone, in other stacks: about +0.25 V for 1 nm of its oxide (Maeng et al., Applied Physics Letters 96, 082905, 2010).", "limits": "There is no silicon channel, gate metal or fixed charge, and the layer was put at the interface by hand. The potentials have no explicit long-range electrostatics. PET-MAD's energies favour large dipoles more than r²SCAN's do, so it probably exaggerates differences between layers. The slab's free faces can set its gap. The melt's height is fixed by an assumed volume for each oxide, which the added thickness mostly repeats.", "note": "This is one small glass. Its step scatters from glass to glass by 0.6 to 1.2 V, depending on the layer, so only the mean of many is a prediction. A state's shares are as the DFT code divides it among the atoms, and another division would give other shares.", "zero_of_the_shifts": "The blank only adds HfO₂ to HfO₂, which should shift nothing, yet its vacuum step lies 0.26 ± 0.05 V from that of the stack with no layer, for an unknown cause. So the zero of these shifts is unsure by about that much, and those from the blank were mostly more negative than the measured ones. This layer's mean shift is negative from the blank and positive from the stack with no layer, so the calculation doesn't show which way it moves a threshold.", "threshold_shift_of_all_cells_V": {"mean": -0.133, "standard_error": 0.06, "cells": 127, "mean_from_the_stack_with_no_layer": 0.128}, "r2SCAN": {"vacuum_step_hafnia_less_silica_eV": -1.169, "slab_gap_eV": 2.923, "highest_filled_state_shares": {"O": 0.95, "Si": 0.0, "Hf": 0.05, "Ti": 0.0, "In": 0.0}, "lowest_empty_state_shares": {"O": 0.21, "Si": 0.01, "Hf": 0.01, "Ti": 0.76, "In": 0.01}, "threshold_shift_V": -0.608, "largest_force_left_eV_per_angstrom": 0.081, "dopants": {"In": {"effective_coordination_number": 5.7, "oxygen_bond_angstrom": 2.184, "share_of_its_oxygens_on_Si": 0.42, "share_of_its_oxygens_on_Hf": 0.67}, "Ti": {"effective_coordination_number": 4.37, "oxygen_bond_angstrom": 1.868, "share_of_its_oxygens_on_Si": 0.68, "share_of_its_oxygens_on_Hf": 0.32}}, "Si_O_Si_bridges": 38, "oxygens_on_one_Si": 20, "O_O_bonds": 0}, "structure_from_the_learned_potentials": {"cell_angstrom": [10.5, 10.5, 29.0], "elements": "O O Si O Si Si Si O O O O Si O O O O O O O Si O Si O Si O Si Si O O Si O Si O O O O O Si O O Si O Si Si O O Si O O O O Si Si O O O Si O Si O O O O O O O O Si O Si Si O O O O O Hf O O Hf Hf Hf O O Hf O O O O O Hf O O Hf Hf Hf Hf O O O O O Hf O Hf O O O Hf O O O O O O O Hf Hf Hf Hf Hf O Hf Hf O O O O O O Hf O O Hf O O O Hf O O Hf O O O O Ti O In O Ti O O O Ti O Ti Ti Ti O O O O O In O O O", "tags": "10101110010010010110101010010010010000111011101000000100111001110110001011212111111121122221121212111121122121122222111111212111111121111221111111111111111111111111111", "positions_angstrom": [[3.864, 1.289, 9.903], [4.858, 1.587, 7.584], [4.781, 6.641, 9.471], [4.294, 5.002, 6.662], [8.625, 2.673, 15.419], [1.457, 1.577, 12.829], [4.792, 9.469, 13.662], [9.667, 4.363, 6.066], [8.791, 8.791, 8.21], [1.466, 0.461, 14.031], [9.619, 6.216, 7.73], [8.195, 3.984, 6.687], [2.344, 5.024, 12.357], [8.882, 0.385, 5.115], [7.023, 5.058, 6.331], [0.473, 1.174, 11.618], [2.601, 3.229, 5.85], [3.342, 9.267, 12.997], [9.017, 2.747, 10.72], [2.325, 1.642, 5.951], [9.146, 8.62, 12.67], [7.65, 1.052, 5.961], [1.044, 7.892, 12.428], [9.894, 7.629, 8.466], [4.724, 5.886, 15.464], [5.708, 5.776, 6.919], [1.197, 8.036, 6.19], [7.474, 7.59, 10.868], [0.794, 8.129, 7.788], [0.125, 5.529, 6.636], [5.055, 7.818, 10.532], [8.999, 10.402, 8.216], [2.305, 1.253, 7.554], [1.04, 2.973, 13.5], [0.942, 1.291, 5.209], [7.701, 0.554, 7.513], [5.988, 5.991, 8.506], [3.509, 1.893, 8.461], [6.42, 10.034, 10.2], [6.027, 9.085, 12.642], [1.469, 4.54, 13.632], [0.524, 9.231, 5.338], [6.278, 8.686, 11.063], [3.926, 5.195, 11.99], [8.33, 3.943, 14.44], [8.339, 3.732, 8.284], [10.106, 7.688, 11.727], [3.242, 3.494, 8.471], [4.696, 9.592, 7.027], [5.389, 7.23, 6.257], [7.774, 2.646, 5.908], [4.857, 0.524, 6.326], [4.173, 8.086, 6.935], [7.553, 4.914, 10.517], [3.883, 7.493, 8.429], [3.593, 0.827, 5.342], [7.887, 3.483, 9.818], [10.359, 9.363, 14.951], [7.828, 6.14, 11.485], [1.544, 5.079, 7.296], [6.196, 0.616, 5.428], [8.485, 0.584, 12.288], [3.002, 1.734, 12.417], [10.173, 7.677, 10.092], [0.556, 6.672, 5.57], [9.279, 0.38, 9.726], [9.392, 6.197, 11.969], [10.387, 0.167, 5.695], [2.803, 8.039, 6.074], [2.924, 4.26, 7.066], [9.4, 1.201, 11.125], [10.269, 0.291, 7.306], [5.288, 2.664, 20.356], [8.661, 0.941, 21.086], [6.245, 4.398, 22.061], [3.025, 4.389, 19.441], [1.971, 6.144, 23.038], [5.139, 6.134, 20.641], [0.62, 0.132, 19.506], [2.144, 6.225, 19.146], [7.092, 6.148, 17.468], [3.97, 0.919, 16.453], [7.198, 5.968, 12.975], [8.524, 7.926, 21.145], [9.656, 0.896, 22.816], [7.778, 2.635, 19.297], [2.751, 2.589, 21.142], [6.244, 0.898, 22.068], [8.442, 2.646, 23.162], [3.3, 7.896, 22.999], [7.133, 6.15, 21.443], [7.599, 9.57, 15.227], [3.056, 6.121, 17.355], [1.971, 9.642, 23.041], [4.274, 7.918, 21.219], [7.134, 2.647, 21.443], [2.112, 2.536, 18.924], [8.44, 6.14, 23.158], [9.373, 10.379, 17.295], [7.355, 6.357, 15.351], [1.082, 8.164, 18.044], [0.315, 5.519, 18.733], [9.658, 4.396, 22.803], [8.601, 4.785, 17.303], [6.205, 2.642, 17.983], [3.296, 0.894, 22.989], [0.219, 2.638, 22.1], [5.771, 0.639, 17.358], [7.134, 9.648, 21.446], [8.66, 4.312, 21.094], [2.675, 6.201, 21.161], [8.439, 9.642, 23.169], [0.218, 6.144, 22.102], [0.218, 9.642, 22.111], [6.243, 7.898, 22.07], [0.931, 4.391, 23.876], [4.214, 4.385, 21.16], [4.229, 0.878, 21.175], [7.17, 9.526, 17.326], [9.205, 4.376, 19.136], [3.708, 4.292, 16.453], [1.946, 1.019, 17.169], [9.656, 7.896, 22.812], [10.12, 8.281, 16.716], [3.298, 4.398, 22.988], [9.958, 6.549, 15.754], [4.06, 2.695, 15.121], [2.742, 9.652, 21.141], [4.128, 2.599, 17.648], [5.708, 4.554, 17.486], [3.911, 7.719, 16.501], [5.208, 9.649, 20.618], [0.93, 0.896, 23.885], [9.361, 0.853, 19.159], [3.341, 0.89, 19.304], [10.068, 2.9, 16.174], [8.38, 7.861, 17.565], [1.97, 2.643, 23.036], [0.929, 7.89, 23.883], [7.623, 10.09, 19.246], [2.283, 9.679, 18.962], [3.31, 7.918, 19.335], [4.61, 6.402, 12.821], [10.494, 2.688, 19.073], [7.386, 2.436, 16.409], [8.784, 5.671, 14.205], [7.579, 5.812, 19.427], [0.331, 0.908, 15.872], [0.041, 5.218, 13.846], [8.711, 10.002, 13.883], [5.663, 1.342, 12.213], [5.828, 7.901, 17.381], [4.716, 0.364, 14.514], [5.763, 6.621, 14.222], [2.294, 8.053, 15.204], [5.63, 1.172, 10.447], [1.706, 8.936, 13.798], [4.471, 2.218, 13.296], [3.527, 9.551, 17.158], [6.559, 2.565, 9.802], [4.692, 3.865, 12.535], [5.067, 8.308, 14.805], [2.201, 4.811, 15.045], [0.388, 4.83, 16.455], [9.07, 1.282, 14.665], [4.1, 5.477, 10.387], [1.92, 3.712, 17.28]]}, "structure_after_r2SCAN": {"cell_angstrom": [10.5, 10.5, 29.0], "elements": "O O Si O Si Si Si O O O O Si O O O O O O O Si O Si O Si O Si Si O O Si O Si O O O O O Si O O Si O Si Si O O Si O O O O Si Si O O O Si O Si O O O O O O O O Si O Si Si O O O O O Hf O O Hf Hf Hf O O Hf O O O O O Hf O O Hf Hf Hf Hf O O O O O Hf O Hf O O O Hf O O O O O O O Hf Hf Hf Hf Hf O Hf Hf O O O O O O Hf O O Hf O O O Hf O O Hf O O O O Ti O In O Ti O O O Ti O Ti Ti Ti O O O O O In O O O", "tags": "10101110010010010110101010010010010000111011101000000100111001110110001011212111111121122221121212111121122121122222111111212111111121111221111111111111111111111111111", "positions_angstrom": [[3.878, 1.243, 9.875], [4.858, 1.587, 7.584], [4.785, 6.632, 9.454], [4.294, 5.002, 6.662], [8.749, 2.641, 15.298], [1.551, 1.482, 12.753], [4.859, 9.399, 13.571], [9.667, 4.363, 6.066], [8.791, 8.791, 8.21], [1.604, 0.366, 13.946], [9.619, 6.216, 7.73], [8.195, 3.984, 6.687], [2.37, 4.875, 12.189], [8.882, 0.385, 5.115], [7.023, 5.058, 6.331], [0.507, 1.101, 11.586], [2.601, 3.229, 5.85], [3.425, 9.174, 12.888], [9.074, 2.733, 10.703], [2.325, 1.642, 5.951], [9.202, 8.594, 12.584], [7.65, 1.052, 5.961], [1.103, 7.768, 12.408], [9.894, 7.629, 8.466], [4.927, 5.847, 15.441], [5.708, 5.776, 6.919], [1.197, 8.036, 6.19], [7.537, 7.54, 10.788], [0.794, 8.129, 7.788], [0.125, 5.529, 6.636], [5.093, 7.768, 10.54], [8.999, 10.402, 8.216], [2.305, 1.253, 7.554], [1.149, 2.858, 13.47], [0.942, 1.291, 5.209], [7.701, 0.554, 7.513], [5.988, 5.991, 8.506], [3.509, 1.893, 8.461], [6.47, 9.96, 10.106], [6.116, 9.002, 12.584], [1.566, 4.43, 13.517], [0.524, 9.231, 5.338], [6.345, 8.635, 10.999], [3.959, 5.11, 11.906], [8.38, 3.898, 14.326], [8.339, 3.732, 8.284], [10.167, 7.636, 11.699], [3.242, 3.494, 8.471], [4.696, 9.592, 7.027], [5.389, 7.23, 6.257], [7.774, 2.646, 5.908], [4.857, 0.524, 6.326], [4.173, 8.086, 6.935], [7.59, 4.876, 10.478], [3.883, 7.493, 8.429], [3.593, 0.827, 5.342], [7.92, 3.442, 9.809], [10.456, 9.305, 14.826], [7.876, 6.101, 11.426], [1.544, 5.079, 7.296], [6.196, 0.616, 5.428], [8.489, 0.557, 12.232], [3.075, 1.662, 12.297], [10.21, 7.633, 10.073], [0.556, 6.672, 5.57], [9.3, 0.371, 9.712], [9.433, 6.152, 11.953], [10.387, 0.167, 5.695], [2.803, 8.039, 6.074], [2.924, 4.26, 7.066], [9.435, 1.183, 11.104], [10.269, 0.291, 7.306], [5.527, 2.58, 20.124], [8.902, 0.873, 20.893], [6.49, 4.313, 21.853], [3.208, 4.325, 19.247], [2.215, 6.06, 22.83], [5.385, 6.046, 20.428], [0.852, 0.141, 19.355], [2.298, 6.154, 18.987], [7.243, 6.092, 17.3], [4.119, 0.866, 16.321], [7.232, 5.897, 12.892], [8.787, 7.841, 20.934], [9.9, 0.811, 22.607], [7.989, 2.561, 19.12], [3.006, 2.509, 20.946], [6.488, 0.813, 21.86], [8.686, 2.561, 22.954], [3.545, 7.811, 22.791], [7.378, 6.065, 21.234], [7.679, 9.559, 15.133], [3.124, 6.033, 17.176], [2.216, 9.557, 22.833], [4.518, 7.824, 21.004], [7.379, 2.562, 21.235], [2.296, 2.456, 18.732], [8.684, 6.055, 22.95], [9.574, 10.323, 17.156], [7.49, 6.391, 15.209], [1.247, 8.111, 17.941], [0.472, 5.471, 18.553], [9.902, 4.311, 22.595], [8.766, 4.769, 17.09], [6.341, 2.565, 17.882], [3.541, 0.809, 22.781], [0.464, 2.553, 21.891], [5.919, 0.576, 17.229], [7.379, 9.563, 21.238], [8.901, 4.24, 20.888], [2.937, 6.13, 20.967], [8.684, 9.557, 22.96], [0.463, 6.058, 21.894], [0.462, 9.557, 21.903], [6.488, 7.813, 21.862], [1.176, 4.306, 23.667], [4.442, 4.312, 20.948], [4.472, 0.793, 20.966], [7.302, 9.462, 17.214], [9.379, 4.311, 18.911], [3.861, 4.229, 16.317], [2.108, 0.993, 17.0], [9.901, 7.811, 22.603], [10.29, 8.232, 16.594], [3.543, 4.313, 22.779], [10.101, 6.536, 15.588], [4.226, 2.641, 14.989], [2.979, 9.542, 20.933], [4.267, 2.547, 17.505], [5.88, 4.475, 17.388], [4.039, 7.669, 16.473], [5.438, 9.562, 20.415], [1.175, 0.811, 23.676], [9.586, 0.822, 18.977], [3.561, 0.804, 19.11], [10.203, 2.876, 16.024], [8.536, 7.814, 17.402], [2.214, 2.558, 22.828], [1.174, 7.805, 23.675], [7.824, 10.025, 19.107], [2.478, 9.604, 18.827], [3.555, 7.813, 19.079], [4.602, 6.289, 12.811], [10.68, 2.642, 18.86], [7.538, 2.37, 16.309], [8.881, 5.619, 14.099], [7.792, 5.745, 19.234], [0.47, 0.883, 15.745], [0.131, 5.081, 13.772], [8.799, 9.98, 13.803], [5.726, 1.223, 12.113], [5.98, 7.858, 17.289], [4.79, 0.3, 14.393], [5.843, 6.597, 14.124], [2.394, 8.013, 15.158], [5.663, 1.098, 10.35], [1.805, 8.849, 13.735], [4.551, 2.15, 13.169], [3.666, 9.517, 17.031], [6.603, 2.517, 9.784], [4.765, 3.777, 12.379], [5.124, 8.263, 14.738], [2.39, 4.766, 14.862], [0.564, 4.804, 16.27], [9.197, 1.249, 14.543], [4.113, 5.447, 10.324], [2.067, 3.644, 17.097]]}, "run_times": ["melt and quench of 2 cells with the learned potential PET-MAD, 64 runs (167 atoms): 2,274 to 6,223 s each on 4 vCPUs (AMD EPYC, Intel Xeon).", "r²SCAN relaxation, 128 runs (167 atoms): 106 to 886 s each on 16 vCPUs (AMD EPYC, Intel Xeon).", "HSE06 single point, 4 runs (167 atoms): 436 to 831 s each on 16 vCPUs (AMD EPYC, Intel Xeon)."]}